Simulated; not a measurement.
{"material": "amorphous Fe₄₃Co₃₄B₁₅Ta₈", "nominal_atomic_percent": {"B": 15.0, "Co": 34.0, "Fe": 43.0, "Ta": 8.0}, "how_its_cells_were_made": "The learned potential PET-OMat-S 1.0 cooled 4 melts of about 100 atoms (starting temperature 2800 to 3300 K) at 77 to 92 K/ps, with its pressure corrected to DFT's, to 45% of their starting temperature, and then to 300 K in a few ps. VASP, in r²SCAN at one k-point, with collinear spin from a ferromagnetic start, then relaxed each glass's atoms and volume at 0 K. So fast a quench leaves more disorder than a real glass has, and the composition may really crystallise or unmix.", "cell": "Number 4 of 4. One cell's values scatter about the glass's.", "atoms_in_the_cell": {"B": 15, "Co": 35, "Fe": 44, "Ta": 8}, "structure": {"method": "A learned potential's quench, relaxed in r²SCAN by VASP.", "cubic_cell_side_angstrom": 10.406, "positions_angstrom": {"B": [[8.55, 7.87, 0.35], [9.02, 0.46, 5.94], [3.07, 2.92, 8.4], [2.52, 0.07, 7.07], [7.49, 1.31, 6.81], [5.37, 1.16, 10.12], [5.97, 10.1, 4.8], [8.72, 2.41, 6.31], [4.22, 3.93, 9.4], [2.13, 5.83, 3.82], [5.19, 3.31, 3.14], [6.52, 6.61, 5.31], [0.08, 8.88, 2.63], [7.5, 5.82, 2.63], [6.69, 2.48, 3.63]], "Co": [[5.67, 9.04, 8.44], [0.54, 0.38, 2.06], [10.03, 3.08, 8.84], [9.48, 8.93, 6.55], [9.74, 10.27, 4.11], [0.19, 8.53, 0.51], [9.03, 4.49, 6.53], [3.58, 8.79, 7.26], [1.82, 0.21, 10.38], [7.55, 1.0, 4.73], [2.0, 6.68, 8.32], [8.44, 5.24, 8.65], [6.44, 4.71, 4.11], [3.8, 0.65, 8.55], [9.43, 7.39, 8.97], [0.77, 0.34, 6.17], [7.21, 9.79, 6.63], [9.28, 0.93, 7.88], [2.08, 6.79, 0.3], [6.77, 2.92, 5.84], [7.0, 7.85, 1.82], [4.11, 10.19, 0.45], [4.04, 5.98, 9.83], [6.39, 4.97, 6.74], [0.22, 2.61, 5.78], [4.58, 5.98, 5.57], [1.04, 6.99, 2.56], [1.8, 4.77, 2.04], [6.09, 5.08, 9.02], [1.66, 9.4, 3.81], [1.61, 8.5, 6.18], [0.51, 2.92, 3.33], [9.9, 0.77, 10.22], [5.76, 5.75, 1.29], [6.02, 3.11, 10.21]], "Fe": [[7.68, 3.01, 8.21], [4.61, 3.42, 5.37], [9.53, 4.62, 2.3], [0.0, 7.79, 4.57], [2.18, 4.3, 9.72], [4.02, 5.0, 3.6], [3.44, 10.08, 5.14], [3.49, 2.15, 10.36], [7.02, 3.75, 1.94], [3.08, 8.58, 9.48], [8.0, 5.8, 0.59], [4.9, 1.35, 4.11], [3.18, 7.64, 4.27], [1.87, 1.39, 4.35], [5.36, 1.67, 1.76], [6.91, 0.14, 2.71], [5.16, 2.77, 7.9], [4.81, 6.9, 7.85], [3.16, 2.84, 2.88], [6.4, 9.75, 0.44], [7.61, 1.33, 0.21], [0.23, 5.18, 4.6], [8.42, 6.05, 4.61], [1.4, 1.57, 8.44], [2.35, 8.81, 1.59], [5.65, 6.87, 3.47], [2.24, 3.94, 4.94], [4.03, 4.14, 1.14], [3.75, 4.73, 7.46], [6.76, 7.32, 9.65], [8.66, 3.5, 0.18], [8.33, 9.46, 9.13], [8.79, 9.65, 1.52], [6.57, 0.82, 8.56], [5.12, 0.66, 6.53], [4.82, 7.89, 0.59], [10.28, 6.63, 6.86], [5.31, 8.36, 5.72], [3.5, 6.59, 2.06], [8.66, 3.44, 4.39], [2.9, 0.68, 2.26], [2.23, 6.25, 5.94], [9.2, 7.17, 2.34], [2.92, 2.1, 6.5]], "Ta": [[0.74, 9.28, 8.45], [7.71, 8.61, 4.33], [7.56, 7.3, 7.18], [0.08, 5.54, 10.37], [8.84, 1.83, 2.41], [1.13, 4.31, 7.36], [0.96, 2.66, 0.78], [4.78, 9.23, 2.94]]}}, "density": {"method": "The volume that VASP's r²SCAN gave after the learned potential's quench.", "known_error": "Against 31 measured amorphous metals it was 3% high on average, and its root-mean-square error in a change was 9%.", "g_per_cm3": 9.03}}